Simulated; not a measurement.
{"formula": "ScMgCu4Al2", "space_group": "P4/mmm", "property": "optical response and colour of a metal", "method": {"name": "r²SCAN", "program": "dft", "known_error": "In our tests on 21 metals, its reflectance near 633 nm missed the measured one by 4 percentage points in the median, but by 19 to 28 in copper, TiN and AuAl₂, and in an earlier test by 38 in VN."}, "notes": ["The spectrum is that of independent particles, without local fields or spin–orbit coupling. The free electrons' damping isn't calculated, but taken as 0.1 eV. The transitions between bands are smeared by 0.1 eV, and their lifetimes, which would smooth peaks and dips, are left out.", "A reflectance is a flat surface's at normal incidence, and the colour is that of its mirror reflection in daylight. They and ε are means over polarisations. The film is free-standing and has that mean ε, and the sunlight is AM1.5G. The sphere is far smaller than the wavelength, and a value for a range is a mean over photon energy. The dip is the lowest clear local minimum from 390 to 750 nm, and its place is only rough.", "r²SCAN puts the filled d bands of Cu too high, so any transitions from them begin too low, in a true metal by some tenths of an eV.", "The lowest plasmon is taken as the first energy at which ε₁ rises through zero with an ε₂ under 2, or under 5 if that zero is sharp. The strongest peak of energy loss can lie far higher. Over 8 eV ε₁ often grazes zero, so the plasmon can be many eV wide, and another zero could have counted. Its energy hasn't been tested against measurement."], "values": {"unscreened_plasma_energy_of_free_electrons_eV": 5.01, "least_unscreened_plasma_energy_over_polarisations_eV": 4.47, "polarisation_of_plasmon_and_onset": "across c", "lowest_plasmon_eV": 14.63, "interband_onset_eV": null, "reflectance_percent": {"450 nm": 53, "550 nm": 64, "633 nm": 64, "650 nm": 63}, "permittivity_at_633_nm": {"ε1": -6.9, "ε2": 23}, "dip_in_reflectance": {"wavelength_nm": 700, "reflectance_percent": 61}, "interband_ε2": {"0.5 eV": 66, "0.75 eV": 52, "1 eV": 29, "1.25 eV": 29, "1.5 eV": 31, "2 eV": 22, "3 eV": 11, "5 eV": 7.4}, "plasmonic_quality_−ε1/ε2_at_633_nm": 0.3, "colour_CIELAB": {"L*": 84, "a*": -2, "b*": 9, "C*": 9}, "sunlight_absorbed_by_an_opaque_piece_percent": 36, "daylight_through_a_10_nm_film_percent": 24, "width_of_hyperbolic_range_eV": 0.0, "absorption_of_a_small_sphere_in_water_um2_per_um3": {"400 to 700 nm": 18, "700 to 1350 nm": 4.9}, "mean_interband_ε2_from_800_to_2500_nm": 40}, "structure": {"cell": {"a": 4.315, "c": 6.142}, "sites": [["Sc", "1a", 0, 0, 0], ["Mg", "1d", 0.5, 0.5, 0.5], ["Cu", "4i", 0, 0.5, 0.2522], ["Al", "1b", 0, 0, 0.5], ["Al", "1c", 0.5, 0.5, 0]], "relaxed_in": "r²SCAN", "starting_structure": "a calculated one from the Open Quantum Materials Database"}, "ground_state": {"method": "r²SCAN", "program": "dft", "energy_above_hull_meV_per_atom": 61, "magnetic_order": "none"}, "notes_on_the_results": {"notes": ["The free electrons' plasma energy is 5.01 eV (5.3 across c and 4.5 along c). The plasmon is given for light polarised across c, where the crystal conducts best. That polarisation's ε₁ first rises through zero at 1.72 eV, but with an ε₂ of 21 that is too damped to count as a plasmon. The lowest zero that is sharp, or has little loss, is the plasmon at 14.63 eV.", "For light polarised across c, the ε₂ of the transitions between bands is already over 1 at 0.3 eV, the lowest energy that is looked at, so no onset is given. A clear window, in which it stays under 1 just above the plasmon, is looked for only where the plasmon lies under 5 eV.", "At 633 nm, by axis, ε is −1.7 + 26i across c and −17 + 17i along c. Depending on the polarisation, it reflects 59% across c and 74% along c, a contrast of 15 points.", "The absorption of a small sphere of it in water has no strong, clear peak between 0.5 and 5 eV, but rises to 73 μm² per μm³ by 5 eV. The sphere's plasmon needs ε₁ near −3.5 and a small ε₂.", "From 3.19 eV to 3.57 eV, ε₁ is negative for one polarisation and positive for another, and that is the widest of several such stretches. But to count as hyperbolic it has to be larger in size than ε₂ in both, and no such range is 0.05 eV wide. Within that stretch it comes nearest at 3.45 eV, where ε is −2.4 + 12i across c and 2.2 + 12i along c."]}, "run_times": {"this_property": ["r²SCAN single point with independent-particle optics (8 atoms, 490 k-points, 245-point k-mesh for the optics, 95 bands, k·p interpolation between the k-points): 45 s on 4 vCPUs (AMD EPYC)."]}}